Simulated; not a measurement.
{"formula": "Mn2TiSb", "space_group": "Fm-3m", "property": "magnetic moments under pressure", "method": {"name": "r²SCAN, from cells of slightly less and more volume with the shape and atoms relaxed, at 0 K", "program": "dft", "known_error": "In our tests of r²SCAN on three strongly magnetic metals, the net moment's fall with pressure was within 12% of the measured one in two of them, but three times too small in YFe₂, and in 29 crystals whose d ln m/d ln V was 1 or more, another meta-GGA found no magnetic order in half, and typically differed by a factor of two in the rest."}, "notes": ["r²SCAN can give V, Cr or Mn moments that are too large, or that the real metal lacks, and may then make it far too soft. In one test, on ten metals in which a third or more of the atoms were of those elements and had at least 1 μB, three bulk moduli were 24 to 43% below the measured ones, and the rest within 18%.", "The values leave out spin–orbit coupling.", "The remaining notes are on the crystal's structure and ground state.", "r²SCAN can give a metal moments that are too large, or that the real one lacks, and can choose the wrong order.", "r²SCAN's large moments on Mn made several metals' volumes over 5% too large in our tests."], "values": {"log_moment_slope_with_log_volume": 0.87, "hydrostatic_bulk_modulus_GPa": 99.8}, "structure": {"cell": {"a": 6.359}, "sites": [["Mn", "8c", 0.25, 0.25, 0.25], ["Ti", "4a", 0, 0, 0], ["Sb", "4b", 0.5, 0.5, 0.5]], "relaxed_in": "r²SCAN", "starting_structure": "a calculated one from the Alexandria database"}, "ground_state": {"method": "r²SCAN", "program": "dft", "energy_above_hull_meV_per_atom": 77, "magnetic_order": "ferrimagnetic"}, "notes_on_the_results": {"notes": ["With 2% less and more volume (steps of 0.02 in ln V), and the shape and atoms relaxed, in the same magnetic order, the pressure changes by +2.10 and −1.89 GPa, which is a bulk modulus of 99.8 GPa.", "The integral of the spin density's size, which is 2.24 μB per atom, changes by −1.75% when squeezed and by +1.71% when stretched, so d ln m/d ln V is 0.87. The net moment changes by −0.032 and +0.031 μB per formula unit."]}, "run_times": {"this_property": ["r²SCAN relaxation in a fixed cell, 3 runs (4 atoms, 15×15×15 k-mesh, spin-polarised, 1 step): 5 s each on 16 vCPUs (AMD EPYC), summing to 15 s."]}}